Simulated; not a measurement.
{"formula": "Ca2Y3NpN6", "space_group": "C2/m", "property": "orbital make-up of the electronic states", "method": {"name": "r²SCAN, with Löwdin's projections of the states", "program": "our DFT code", "known_error": "In our tests on 61 crystals, our DFT code and VASP agreed within 0.05 eV on a centre and 1 point on a share nine times in ten, but another choice of orbitals often changes a share by 10 to 60% of itself, and typically moves a centre by 0.1 eV, or by 0.3 for an early metal's d and 0.7 for a metal's p."}, "notes": ["Our DFT code projects the states on free atoms' orbitals, made orthogonal by Löwdin's method, and our own script averages over energy, so counts and shares are approximate.", "A shell's centre is the mean energy of the middle 80% of its filled states, over all its element's atoms, and its marks are the means around their 10% and 90% points. Its count includes its share of the bonds, so a formally empty shell has one too.", "What a shell has below the lowest energy that is counted, as in the 2s bands of N, O and F, is left out, so its count can be short.", "Energies are from the valence-band top, and states are counted down to −12 eV. A shell may have gaps between its marks, so its centre is a mean and needn't be a level. Weight in a distant band can pull a mark far out, and the centre too.", "In reality the 5f states of Np are much changed by spin–orbit coupling and by correlation, which are left out, so their figures are only a rough guide.", "The shares of the highest filled and the lowest empty state are means over any states that are degenerate with them. Those within 0.3 eV can differ, since a flatter band nearby can outweigh that state.", "The rest of the states lies in shells that aren't named, such as most elements' outer s, or in no orbital, as between the atoms. Most metals' empty p shells aren't projected on, so their neighbours' counts and shares take in part of that weight.", "The empty d shell of Ca is projected on for the shares, and not for the counts.", "The d shells of Ca, Y and Np are wide enough to take in part of the neighbours' states, so their weight in the filled states can be too high.", "The remaining notes are on the crystal's structure and ground state.", "A partly filled 5f shell has several states in r²SCAN, and a calculation can end in one that is up to 0.1 eV per atom above the lowest, with another gap and another ranking of the magnetic orders.", "The ground state's moments on neptunium are the spins alone, without the orbital moments that spin–orbit coupling brings. The real moments on neptunium, and their order, may be quite different, or they may vanish.", "r²SCAN puts the filled 5f levels of neptunium too high and the empty ones too low, so the real gap may be much wider than r²SCAN's.", "With spin–orbit coupling a gap in r²SCAN is usually too narrow, so it needn't be nearer the real one than the gap without.", "r²SCAN can choose the wrong magnetic order, or give one to a crystal that really has none."], "caution": "The crystal's structure or ground state is in some doubt; see the notes after the results.", "structure": {"cell": {"a": 5.993, "b": 10.427, "c": 5.972, "beta": 108.95}, "sites": [["Ca", "4g", 0, 0.1681, 0], ["Y", "2c", 0, 0, 0.5], ["Y", "4h", 0, 0.3286, 0.5], ["Np", "2b", 0, 0.5, 0], ["N", "4i", 0.2869, 0, 0.2337], ["N", "8j", 0.2456, 0.3442, 0.2605]], "relaxed_in": "r²SCAN", "starting_structure": "a calculated one from the Alexandria database"}, "values": {"filled_shells": {"Y 4d": {"electrons_per_atom": 1.4, "centre_eV": -2.53, "lower_mark_eV": -3.8, "upper_mark_eV": -1.5}, "Np 6d": {"electrons_per_atom": 1.9, "centre_eV": -3.07, "lower_mark_eV": -4.0, "upper_mark_eV": -2.0}, "Np 5f": {"electrons_per_atom": 3.7, "centre_eV": -1.25, "lower_mark_eV": -2.7, "upper_mark_eV": -0.1}, "N 2p": {"electrons_per_atom": 4.2, "centre_eV": -2.35, "lower_mark_eV": -3.6, "upper_mark_eV": -1.4}}, "shares_within_0.3_eV_of_the_valence_band_top_percent": {"Np 5f": 75, "N 2p": 14, "Y 4d": 7, "Ca 3d": 2, "the rest": 1}, "shares_within_0.3_eV_of_the_conduction_band_bottom_percent": {"Y 4d": 45, "Ca 3d": 21, "Np 5f": 17, "Np 6d": 12, "N 2p": 4, "the rest": 2}, "shares_of_the_highest_filled_state_percent": {"Np 5f": 69, "N 2p": 23, "Y 4d": 4, "Ca 3d": 2, "the rest": 2}, "shares_of_the_lowest_empty_state_percent": {"Y 4d": 52, "Ca 3d": 27, "Np 6d": 17, "N 2p": 2, "the rest": 2}}, "ground_state": {"method": "r²SCAN", "program": "our DFT code", "energy_above_hull_meV_per_atom": 20, "magnetic_order": "antiferromagnetic", "kind_of_order_is_decided_in_this_method": false}, "notes_on_the_results": {"notes": ["The remaining notes are on the crystal's structure and ground state.", "The magnetic order is undecided, since the lowest states are too close to rank with confidence.", "The magnetic order is in doubt, since the runs that ranked the orders may have filled the orbitals differently."]}, "run_times": {"this_property": ["Our DFT code, r²SCAN single point with density of states, 2 runs (24 atoms, 80 k-points, 640-point k-mesh for the density of states, spin-polarised): 4.0 min each on 16 vCPUs (Intel Xeon).", "Of these, the runs added for the analysis of the shells (methods run: r²SCAN) used 64 vCPU-minutes.", "Of these, the runs added for the analysis of the band edges (methods run: r²SCAN) used 64 vCPU-minutes.", "A calculation may also rest on runs that weren't added for it."]}}